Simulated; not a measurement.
{"formula": "CePtZn", "space_group": "Pnma", "property": "a calculation that gave no result", "of": {"calculation": "small strains"}, "method": {"name": "small strains, for the crystal as relaxed in r²SCAN", "program": "The DFT code for the ground state"}, "notes": ["The remaining notes are on the crystal's structure and ground state.", "r²SCAN leaves the 4f electron of trivalent Ce at the Fermi level, which can make an insulator a metal. A partly filled 4f shell has several states in r²SCAN, and a calculation can end in one that is up to 0.1 eV per atom above the lowest.", "r²SCAN can give a metal moments that are too large, or that the real one lacks, and can choose the wrong order."], "caution": "The crystal's structure or ground state is in some doubt; see the notes after the results.", "structure": {"cell": {"a": 7.047, "b": 4.337, "c": 8.084}, "sites": [["Ce", "4c", 0.0327, 0.25, 0.1934], ["Pt", "4c", 0.2642, 0.25, 0.8889], ["Zn", "4c", 0.1477, 0.25, 0.5675]], "relaxed_in": "r²SCAN", "starting_structure": "a calculated one from the Materials Project"}, "ground_state": {"method": "r²SCAN", "program": "dft", "energy_above_hull_meV_per_atom": 0, "magnetic_order": "ferromagnetic", "kind_of_order_is_decided_in_this_method": false}, "notes_on_the_results": {"notes": ["A strained cell's electrons did not reach self-consistency.", "The remaining notes are on the crystal's structure and ground state.", "Learned potentials relaxed some other structures of this formula and put them higher, and DFT didn't calculate them, so one may still be lower.", "The magnetic order is undecided, since the lowest states are too close to rank with confidence."]}, "run_times": {"this_calculation": ["r²SCAN relaxation in a fixed cell for the elastic constants, with its SCF unconverged, 5 runs (12 atoms, 1,200 k-points, spin-polarised): 19 to 35 min each on 16 vCPUs (AMD EPYC), summing to 2.2 h.", "r²SCAN relaxation in a fixed cell for the elastic constants (12 atoms, 1,200 k-points, spin-polarised, 6 steps): 58 min on 16 vCPUs (AMD EPYC).", "Together these used 51 vCPU-hours."]}}